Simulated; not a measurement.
{"formula": "La2Pt7Al12", "space_group": "P-6", "property": "relaxed structure and formation energy", "method": {"name": "r²SCAN", "program": "our DFT code", "known_error": "On alloys and other crystals with few anions or none in our tests, it missed measured formation enthalpies by 0.05 eV per atom and volumes by 1.5% on average. Its competing phases and elements may have used any of our builds. Put on one zero, their energies agreed within 0.13 meV per atom in nine of ten, but about one magnetic run in fifty ended in another state."}, "notes": ["A learned potential took the relaxation's first steps, and DFT finished it. No distortion of lower symmetry was looked for, except any that an order of spins or orbitals brings, so the crystal may be unstable against one.", "The values with spin–orbit coupling rest on a further run, with no atom moved. All the others leave it out. In our tests on six compounds, our DFT code and VASP differed by 0.01 eV per atom on average in the coupling's effect on the formation energy.", "The hull is built from a list of measured and predicted phases of these elements, in the same method. Most of those were relaxed by a learned potential and then loosely by DFT, which in a few left the potential's cell as it was.", "In our tests the cohesive energies of 22 transition metals missed by 0.4 eV per atom on average, and a compound carries its elements' errors in proportion.", "The states at the Fermi level are averaged over about 0.1 eV.", "A label such as La1 counts that element's sites, in the structure's order.", "The formation energy is relative to double hcp La, fcc Pt and fcc Al.", "Our list of phases has no other structure of this formula, so none was compared."], "structure": {"cell": {"a": 9.963, "c": 4.207}, "sites": [["La", "1a", 0, 0, 0], ["La", "1d", "1/3", "2/3", 0.5], ["Pt", "1e", "2/3", "1/3", 0], ["Pt", "3j", 0.0293, 0.4477, 0], ["Pt", "3k", 0.2499, 0.2381, 0.5], ["Al", "3j", 0.1377, 0.7506, 0], ["Al", "3j", 0.3786, 0.2036, 0], ["Al", "3k", 0.0208, 0.2811, 0.5], ["Al", "3k", 0.5406, 0.4182, 0.5]], "relaxed_in": "r²SCAN", "before_relaxation": {"source": "a calculated one from the Alexandria database", "space_group": "P-6", "cell": {"a": 10.025, "c": 4.221}, "sites": [["La", "1a", 0, 0, 0], ["La", "1d", "1/3", "2/3", 0.5], ["Pt", "1e", "2/3", "1/3", 0], ["Pt", "3j", 0.0318, 0.4485, 0], ["Pt", "3k", 0.2496, 0.2369, 0.5], ["Al", "3j", 0.137, 0.7487, 0], ["Al", "3j", 0.3776, 0.2006, 0], ["Al", "3k", 0.0221, 0.2809, 0.5], ["Al", "3k", 0.5393, 0.4196, 0.5]]}}, "values": {"formation_energy_eV_per_atom": -1.076, "energy_above_hull_meV_per_atom": 24, "cohesive_energy_eV_per_atom": 5.4, "band_gap_eV": 0.0, "states_at_fermi_level_per_eV_per_atom": 0.24, "unenhanced_sommerfeld_coefficient_mJ_per_K2_per_mol_of_atoms": 0.55, "density_g_per_cm3": 9.03, "volume_Å3_per_atom": 17.22, "magnetic_order": "none", "formation_energy_with_spin_orbit_eV_per_atom": -1.065, "band_gap_with_spin_orbit_eV": 0.0, "states_at_fermi_level_with_spin_orbit_per_eV_per_atom": 0.25, "dimensions_of_bonding": 3, "is_polar": false, "nearest_neighbours_Å": {"Pt–Al": 2.49, "La–Pt": 3.22, "La–Al": 3.25}, "neighbours": {"La1": "6 Pt at 3.22 Å and 12 Al (3 at 3.27, 3 at 3.39 and 6 at 3.42 Å)", "La2": "9 Al (6 at 3.25 and 3 at 3.53 Å) and 6 Pt at 3.43 Å", "Pt1": "9 Al (3 at 2.49 and 6 at 2.79 Å)", "Pt2": "7 Al at 2.54 to 2.65 Å, 1 Pt at 3.20 Å and 2 La at 3.43 Å [1 more Al at 3.26 Å]", "Pt3": "7 Al at 2.52 to 2.63 Å and 2 La at 3.22 Å", "Al1": "4 Pt (1 at 2.55, 2 at 2.58 and 1 at 2.65 Å), 3 Al (1 at 2.71 and 2 at 2.88 Å) and 3 La (2 at 3.25 and 1 at 3.39 Å)", "Al2": "4 Pt (1 at 2.49, 1 at 2.54 and 2 at 2.57 Å), 5 Al (1 at 2.71, 2 at 2.85 and 2 at 2.86 Å) and 1 La at 3.27 Å [1 more Pt at 3.26 Å]", "Al3": "4 Pt (1 at 2.52, 1 at 2.63 and 2 at 2.65 Å), 5 Al (1 at 2.78, 2 at 2.86 and 2 at 2.88 Å) and 3 La (2 at 3.42 and 1 at 3.53 Å)", "Al4": "5 Pt (1 at 2.53, 2 at 2.63 and 2 at 2.79 Å) and 5 Al (1 at 2.78, 2 at 2.85 and 2 at 3.17 Å)"}, "lowest_mixture_of_other_formulas": [{"formula": "LaPt3Al5", "space_group": "Pnma", "share_of_atoms": 0.571, "formation_energy_eV_per_atom": -1.117, "structure_is_by_analogy": true}, {"formula": "La2Pt9Al16", "space_group": "Immm", "share_of_atoms": 0.429, "formation_energy_eV_per_atom": -1.076, "structure_is_by_analogy": true}], "energy_above_that_mixture_meV_per_atom": 24}, "notes_on_the_results": {"notes": ["The relaxed crystal is itself among the listed phases, one from Alexandria.", "No lower state came from starting with parallel spins."]}, "run_times": {"relaxation_and_ground_state": ["The learned potential PET-MAD, first guess at the structure, which DFT may not use (21 atoms): 11 s on 4 vCPUs (AMD EPYC).", "Our DFT code, r²SCAN single point, 2 runs (21 atoms): 20 s (144 k-points, light settings) and 37 s (54 k-points, spin-polarised) on 4 vCPUs.", "Our DFT code, r²SCAN single point, 3 runs (21 atoms): from 10 s to 12 s (both of those: 144 k-points, spin-polarised, light settings) on 16 vCPUs (AMD EPYC), summing to 34 s.", "Our DFT code, r²SCAN relaxation (21 atoms, 144 k-points, 5 steps): 18 s on 16 vCPUs (AMD EPYC).", "Our DFT code, r²SCAN single point with band energies (21 atoms, 160 k-points, bands at 109 k-points): 28 s on 16 vCPUs (AMD EPYC).", "Our DFT code, r²SCAN single point with density of states (21 atoms, 63 k-points, 504-point k-mesh for the density of states): 15 s on 16 vCPUs (AMD EPYC).", "Our DFT code, r²SCAN+SOC single point with density of states (21 atoms, 63 k-points, 504-point k-mesh for the density of states): 51 s on 16 vCPUs (AMD EPYC).", "Together these used 43 vCPU-minutes."]}}